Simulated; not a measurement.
{"formula": "Ba2ScPaO6", "space_group": "Fm-3m", "property": "effective masses", "method": {"name": "r²SCAN without spin–orbit coupling or phonons, as the bare bands' conductivity masses, averaged over each edge's carriers at 300 K", "program": "The DFT code and BoltzTraP2 26.3.1"}, "notes": ["The distance to the next band is the least at one k-point, among the states within 0.1 eV of the edge.", "A density-of-states mass gives the effective density of states at 300 K, and can lie under the conductivity mass where a band isn't parabolic.", "Values are capped at 50 mₑ. A heavier mass is only rough, and the interpolation's noise can make it far too light.", "In reality an actinide's 5f bands are much changed by spin–orbit coupling and by correlation, which are left out, so the figures for any edge that is made of them are only a rough guide.", "Coordinates of k are in the reciprocal axes of the conventional cell.", "The remaining notes are on the crystal's structure and ground state.", "Few compounds of Pa have been made, so a missing competing phase is likelier than usual.", "Where empty 5f levels set the gap, that in r²SCAN can be far narrower than a hybrid functional's, and we haven't tested it against measurement.", "With spin–orbit coupling a gap in r²SCAN is usually too narrow, so it needn't be nearer the real one than the gap without."], "caution": "Some of these results are doubtful; see the notes after them.", "structure": {"cell": {"a": 8.56}, "sites": [["Ba", "8c", 0.25, 0.25, 0.25], ["Sc", "4a", 0, 0, 0], ["Pa", "4b", 0.5, 0.5, 0.5], ["O", "24e", 0.2466, 0, 0]], "relaxed_in": "r²SCAN", "starting_structure": "a calculated one from the Materials Project"}, "values": {"electron_mass_mₑ": "over 50", "electron_density_of_states_mass_mₑ": 43, "effective_density_of_conduction_states_at_300_K_per_cm3": 7.1e+21, "conduction_bottom_at": "X", "distance_to_the_next_conduction_band_eV": 0.44, "hole_mass_mₑ": 1.3, "hole_density_of_states_mass_mₑ": 13, "effective_density_of_valence_states_at_300_K_per_cm3": 1.1e+21, "valence_top_at": "W", "distance_to_the_next_valence_band_eV": 0.0}, "ground_state": {"method": "r²SCAN", "program": "dft", "energy_above_hull_meV_per_atom": 5, "magnetic_order": "none"}, "notes_on_the_results": {"notes": ["Electrons, whose edge lies at X: 170 mₑ in all directions. Their density-of-states mass, with all bands and valleys, is 43.3 mₑ. At the edge's own wavevector, the next band lies 0.78 eV higher. Among the states within 0.1 eV of the edge, that vertical distance falls to about 0.44 eV.", "Two bands meet at the valence top, to within 5 meV.", "HSE06 puts the conduction bottom near k = (0.67, 0, 0), so the electrons' masses may differ from these.", "With spin–orbit coupling the conduction bottom is at L, so the electrons' masses may differ from these.", "The remaining notes are on the crystal's structure and ground state.", "The crystal lies 5 meV per atom above another structure of this formula, one from our own calculations in space group I4/m."], "on_the_method": {"known_error": "We have no test on bands as narrow as its electrons', whose masses depend strongly on the functional, and whose real carriers often hop as small polarons."}}, "run_times": {"this_property": ["r²SCAN single point with band energies, 3 runs (10 atoms, 4×4×4 k-mesh): from 3 s (bands at 1 k-point) to 9 s (bands at 120 k-points) on 4 vCPUs (AMD EPYC), summing to 17 s.", "r²SCAN single point with band energies, 4 runs (10 atoms, 4×4×4 k-mesh): from 5 s (bands at 249 k-points) to 11 s (bands at 320 k-points) on 16 vCPUs (AMD EPYC), summing to 30 s.", "BoltzTraP2, band interpolation and Boltzmann transport (10 atoms, 7 bands, 615 irreducible k-points): 16 s on 4 vCPUs (Intel Xeon).", "Together these used 10 vCPU-minutes."]}}